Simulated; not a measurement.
{"title": "Diffusion of Au through RhAl, by Rh vacancies", "series": ["Au in intermetallic compounds, on a host atom's site", "Guests in RhAl, on the Rh site"], "method": "Plane-wave PAW DFT in our DFT code, in a neutral periodic cell of the ideal crystal, of fixed size, at 0 K, with no zero-point energy or spin–orbit coupling. The learned potential PET-OMat-S 1.0 proposed starting structures, and gives none of the values. r²SCAN relaxed them with quicker settings: a 2×2×2 k-mesh, a smearing of 0.2 eV, coarser grids, larger cores for a host's late metals, and plane waves that fade out around 390 eV. r²SCAN's energies are single points at those structures, on a 8×8×8 mesh (interpolated from a coarser one) with that cutoff at 450 eV and a search for lower electronic and magnetic states, and are extrapolated from a smearing of 0.1 eV to none. PBEsol, RPBE and optB86b-vdW gave single points on the coarse mesh, with spin only where r²SCAN has moments and with those structures stretched to each one's own lattice, and take r²SCAN's correction for the mesh.", "search": "The potential found 5 forms and tried 30 paths between them. r²SCAN then made 6 relaxations, screened the saddles that could matter by single points, and made 2 climbing-image elastic bands, from bent starts. No saddle's vibrations were calculated. The search allows one vacancy, within 5.4 Å of the guest, and at most one host atom on a wrong site, so it leaves out clusters of vacancies. This is diffusion through the perfect lattice, while in a real film grain boundaries are often much faster.", "definitions": "The migration barrier is the highest saddle of the lowest path found on which the guest can travel without end, over the defect's lowest form. The pair has to travel as a whole, so the vacancy must also get round the guest, or leave it and come back. A binding energy is positive where the two attract. The activation energies are the highest saddle over the lone guest on its site, with and without the cost of making the vacancy, and hold at low temperature while few guests are paired. But where a vacancy costs less than the binding energy, most guests on these sites are paired in equilibrium, so the one with equilibrium vacancies counts from the pair, and equals the migration barrier. Clusters aren't allowed for. A guest that prefers another sort of site has to pay that difference too. A removed host atom goes to a reservoir at either of two limits. Each is where the host meets that pure element (face-centred cubic Rh; face-centred cubic Al) or, if that comes first, where the other element's vacancies cost nothing. Each method has its own limits, which are named as in r²SCAN. These are outer bounds, which ignore antisites, the host's other compounds and any that the guest would form. A relaxation volume is by how much the defect would swell a free crystal, and directions are on the conventional cell's three axes.", "known_errors": "Against measurements, the main method's activation energies with equilibrium vacancies, taken at a pure element's chemical potential or midway between the two and not at these records' narrower limits, were 51% off on average (2.25 eV, and at worst 101% too high, for Mo in MoSi₂) for 10 cases in TiC, ZrC, NbC, NiAl, MoSi₂, TiSi₂, CoSi₂ and TiN, and 9 were too high. That misses our mark for the values. The other functionals erred alike. The cell's size and the search's limits explain a part. The rest, which wasn't tested, is probably that real samples are off stoichiometry, and diffuse by clusters of defects or along boundaries. So diffusion in a real film may be many decades faster. The barrier wasn't checked apart from the other terms. In tests, a final mesh 1.6 times as dense moved 9 barriers by 0.01 eV on average (0.4% of their size, and 0.03 eV at most), and 21 vacancies' formation energies by 0.03 eV on average (1.4% of their size, and 0.13 eV at most). Cells of twice the size moved 14 barriers by 0.09 eV on average (3.0% of their size, and 0.39 eV at most), and 12 vacancies' formation energies by 0.07 eV on average (2.3% of their size, and 0.29 eV at most). VASP in our DFT code's place moved 7 barriers by 0.01 eV on average (0.3% of their size, and 0.02 eV at most), and 4 vacancies' formation energies by 0.01 eV on average (0.3% of their size, and 0.02 eV at most). The search can miss a lower path or form. Of 53 routes that a test searched again, twice as hard and with other potentials, 4 ended with a saddle or a resting form over 0.1 eV lower, and 2 with one that much higher, by up to 23% of the barrier. Binding energies are less sure in proportion. The denser mesh moved 7 of them by 0.03 eV on average (9% of their size, and 0.06 eV at most), and the larger cells moved 10 by 0.04 eV (10%, and 0.14 eV at most).", "doubts": ["Some of these results are doubtful; see the notes after them."], "host": {"name": "RhAl", "structure": "CsCl type", "space_group": "Pm-3m (221)", "r²SCAN lattice constants, Å": [2.979, 2.979, 2.979], "r²SCAN bulk modulus, GPa": 213, "supercell": "108 sites, at least 12.64 Å from their images", "formation energy, eV per atom": {"r²SCAN": -1.16, "PBEsol": -1.09, "RPBE": -1.06, "optB86b-vdW": -1.07}, "r²SCAN mean Bader charges, e": {"Rh": -2.15, "Al": 2.15}, "r²SCAN chemical potentials, in eV from the pure elements'": {"Rh-rich (where Al vacancies cost nothing)": {"Rh": -0.2, "Al": -2.13}, "Al-rich (where Rh vacancies cost nothing)": {"Rh": -1.98, "Al": -0.34}}}, "values": {"migration barrier, eV": {"r²SCAN": 3.66, "PBEsol": 3.58, "RPBE": 3.22, "optB86b-vdW": 3.38}, "vacancy's formation energy, eV": {"against pure Rh": {"r²SCAN": 1.98, "PBEsol": 1.94, "RPBE": 1.82, "optB86b-vdW": 1.85}, "Rh-rich (where Al vacancies cost nothing)": {"r²SCAN": 1.78, "PBEsol": 1.94, "RPBE": 1.59, "optB86b-vdW": 1.73}, "Al-rich (where Rh vacancies cost nothing)": {"r²SCAN": 0.0, "PBEsol": 0.0, "RPBE": 0.0, "optB86b-vdW": 0.0}}, "activation energy with equilibrium vacancies, eV": {"Rh-rich (where Al vacancies cost nothing)": {"r²SCAN": 5.02, "PBEsol": 5.14, "RPBE": 4.45, "optB86b-vdW": 4.75}, "Al-rich (where Rh vacancies cost nothing)": {"r²SCAN": 3.66, "PBEsol": 3.58, "RPBE": 3.22, "optB86b-vdW": 3.38}}, "binding energy of the lowest pair, eV": {"r²SCAN": 0.42, "PBEsol": 0.38, "RPBE": 0.35, "optB86b-vdW": 0.37}, "activation energy at a fixed concentration of vacancies, eV": {"r²SCAN": 3.24, "PBEsol": 3.2, "RPBE": 2.86, "optB86b-vdW": 3.02}, "r²SCAN binding energy of a pair 5.16 Å apart, partly with the quicker settings, eV": 0.19, "the path's highest hop that moves the guest": {"in which": "the guest moves 2.97 Å", "its top over the lowest pair, eV": {"r²SCAN": 2.54, "PBEsol": 2.5, "RPBE": 2.12, "optB86b-vdW": 2.25}}, "directions": "That barrier is for travel in all three dimensions.", "agreement": "r²SCAN, PBEsol, RPBE and optB86b-vdW put the migration barrier from 3.22 to 3.66 eV, a spread of 12% of r²SCAN's value."}, "rates": {"about": "Each is log₁₀ of a rate in s⁻¹, as ν exp(−E/kT) with that functional's energy. ν is 4.2 THz, the frequency in a sine-shaped well of the limiting hop's r²SCAN height, length and mass. That leaves out the entropy and the number of equivalent hops, which can add two or more decades, and an error of 0.1 eV is 0.75 decades at 400 °C.", "one pair's passages over the highest saddle": {"100 °C": {"r²SCAN": -36.8, "PBEsol": -35.8, "RPBE": -30.8, "optB86b-vdW": -33.1}, "400 °C": {"r²SCAN": -14.8, "PBEsol": -14.2, "RPBE": -11.5, "optB86b-vdW": -12.7}, "800 °C": {"r²SCAN": -4.6, "PBEsol": -4.2, "RPBE": -2.5, "optB86b-vdW": -3.3}}}, "the lowest form, in r²SCAN": {"form": "The guest is on a site of Rh, 0.0 Å from its centre. Empty site: Rh (3.0 Å from the guest).", "guest's nearest atoms' distances, Å": {"Al": [2.63, 2.63, 2.63, 2.63, 2.65, 2.65, 2.65, 2.65], "Rh": [2.97, 2.97, 2.97, 2.97, 2.97]}, "guest's Bader charge, e": -2.25, "guest's Bader volume, Å³": 25.1, "guest's moment, μB": 0.0, "relaxation volume, Å³": 1.2, "atoms around the guest (x y z from it, Å)": "Al 1.48 1.49 1.58; Al -1.49 -1.48 1.57; Al 1.49 -1.49 1.57; Al -1.49 1.49 1.57; Al 1.53 -1.53 -1.53; Al 1.53 1.53 -1.53; Al -1.53 1.53 -1.53; Al -1.53 -1.53 -1.53; Rh 2.97 0.00 0.00; Rh 0.00 0.00 -2.97; Rh 0.00 2.97 0.00; Rh 0.00 -2.97 0.00; Rh -2.97 0.00 0.00"}, "the highest saddle, in r²SCAN": {"on a hop in which": "an atom of Rh moves 3.05 Å", "that atom's nearest atoms' distances, Å": {"Al": [2.32, 2.33, 2.33, 2.33]}, "guest's nearest atoms' distances, Å": {"Al": [2.6, 2.6, 2.65, 2.65, 2.65, 2.65, 2.67, 2.67], "Rh": [2.94, 2.97, 3.01, 3.02, 3.02, 3.28]}, "guest's Bader charge, e": -2.01, "guest's Bader volume, Å³": 23.8, "guest's moment, μB": 0.0, "relaxation volume, Å³": 7.7, "atoms around the guest (x y z from it, Å)": "Al 1.47 1.49 1.55; Al 1.47 -1.49 1.55; Al -1.53 -1.70 1.34; Al -1.53 1.70 1.34; Al 1.52 1.52 -1.56; Al 1.52 -1.52 -1.56; Al -1.53 1.53 -1.57; Al -1.53 -1.53 -1.57; Rh 2.94 0.00 -0.02; Rh -2.97 0.00 -0.03; Rh -0.01 0.00 -3.01; Rh 0.01 3.02 -0.06; Rh 0.01 -3.02 -0.06; Rh -1.48 0.00 2.93"}, "path": {"about": "Energies here are r²SCAN's with the quicker settings, over form A, which is the lowest with the final ones. These hops can be repeated without end, and each round advances the guest by 2.11 Å along [1 0 1] on average.", "forms": {"A": {"energy, eV": 0.0, "form": "The guest is on a site of Rh, 0.0 Å from its centre. Empty site: Rh (3.0 Å from the guest)."}, "B": {"energy, eV": 0.24, "form": "The guest is on a site of Rh, 0.02 Å from its centre. Empty site: Rh (4.2 Å from the guest)."}}, "hops": [{"from": "A", "to": "B", "in which": "an atom of Rh moves 3.05 Å", "top, eV": 3.52}, {"from": "B", "to": "A", "in which": "an atom of Rh moves 3.05 Å", "top, eV": 3.52}, {"from": "A", "to": "A", "in which": "the guest moves 2.97 Å", "top, eV": 2.53}]}, "notes_on_the_results": {"doubts": ["A host atom's hop limits the path, and atoms can take wrong sites well under its top. Cycles with two host atoms on wrong sites weren't tried, so the barrier is an upper bound."]}, "run_times": ["r²SCAN relaxation of the perfect supercell, in our DFT code (108 atoms): 87 s on 16 vCPUs (AMD EPYC).", "r²SCAN single points at the full cutoff, on the fine mesh with a search for lower electronic states, and on the coarse mesh, in our DFT code, 6 runs (107 to 108 atoms): 43 to 55 s each on one H100.", "single points in PBEsol, RPBE, optB86b-vdW, in our DFT code, 4 runs (107 to 108 atoms): 11 to 23 s each on one H100.", "relaxations of a reference crystal or molecule in each functional, in our DFT code, 8 runs (1 to 2 atoms): 5 to 16 s each on 8 vCPUs (AMD EPYC, Intel Xeon).", "a search for forms and paths with the learned potential PET-OMat-S 1.0, which only proposes structures (107 atoms): 309 s on 8 vCPUs (Intel Xeon).", "a stretch of the search for the lowest path, which is many r²SCAN relaxations and elastic bands, in our DFT code (107 atoms): 45 s on one H100.", "a search for single sites' forms with the learned potential PET-OMat-S 1.0, which only proposes structures, 2 runs (107 to 108 atoms): 44 to 233 s each on 4 vCPUs (AMD EPYC).", "r²SCAN relaxations of one site, in our DFT code, 2 runs (107 to 108 atoms): 32 to 46 s each on 8 vCPUs (AMD EPYC, AMD EPYC 9755)."]}